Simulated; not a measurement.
{"title": "the first reaction of Br₂ near the Ge–Ge back bond of (*Ge)₂(*GeH)GeBr, on Ge(100)-(2×1), with one H on each dimer atom", "sort": "an etchant's first reaction at a bond", "process": "chemical etching, by neutral molecules or atoms in a vacuum, with no ions, light or solvent", "equation": "the surface + Br₂(g) → 2 Br (near the surface, with no covalent bond to it), with none of the surface's bonds parted, where those two aren't free atoms, but lie 2.9 Å apart as the molecule's anion", "notation": "A star marks an atom that is bound to the rest of the solid, a dot a dangling bond, and (g) one molecule or atom in the gas.", "surface": "Ge(100)-(2×1), with one H on each dimer atom. On the reacting Ge atom, Br took the place of H.", "molecules": ["Br₂, bromine"], "method": {"slab": "The slab was cut from the bulk crystal, with 7 atomic layers and an H-capped back. The lowest 2 layers and their H are held. For this record DFT relaxed all but the 32 held atoms of the slab's 80 (Ge₅₆H₂₃Br), in a periodic cell of 11.31 by 11.31 Å at 90° (1.28 nm²) that is 27.5 Å high. The cell's sides and the held atoms' places were set beforehand, with our DFT code, another plane-wave PAW code.", "dft": "Plane-wave PAW DFT in VASP 6.6.1, with a cutoff of 500 eV, a 2×2 mesh of k-points shifted from Γ by 0.5 and 0.5 of a step, Gaussian smearing of 0.01 eV and a dipole correction. Each gas is one molecule in a box, at the same cutoff. The PAW datasets are VASP's Br_GW, Ge_GW, Ge_d and H_GW, whose projectors are applied in real space on slabs. Of an element's two, the one with the d shell as valence is for its atoms in the bonds that the search named, those that leave, those bound to N, O or F before the step, and a gas's. Structures were converged on r²SCAN+rVV10's own forces, to 0.045 eV/Å unless a doubt says otherwise, by our optimiser, in which a learned potential only chooses the next point. Each energy is then a single point from a fresh start, with its total moment held at a whole number. Where a closed shell on a slab had orbitals that polarise easily, or a narrow gap, a start with opposed moments was tried too, and a triplet if that won, if the gap was narrow or, in r²SCAN+rVV10, if one atom had filled and empty levels close together. A molecule with a small gap was tried at other total moments. Other methods began from r²SCAN+rVV10's moments, and on a slab kept an open shell's total. The lowest state is given, and that search can miss a lower one. The values in HSE06-D3(BJ), rev-vdW-DF2 and RPBE are such single points on r²SCAN+rVV10's structures, and not those methods' own minima or saddles. RPBE has no dispersion term, so can put a state that dispersion binds, as it does a large adsorbed molecule, far too high. Short launches in RPBE start each run, seed its spins, and print the charges of r²SCAN+rVV10's orbitals, which they then hold still. Their energies and forces, of which VASP can warn, aren't used. HSE06's exact exchange is on VASP's coarser grid (PRECFOCK = Fast), which by an estimate puts about 1% of such cases off by 0.02 to 0.05 eV, or over 10% of a small value.", "search": "Paths were searched with the potential PET-MAD (PET-MAD-S 1.6, learned from r²SCAN without spin), with D3(BJ) added. From 5 choices of reacting atoms it relaxed 102 poses with the bonds half made, tried to climb from 16 of them to saddles, and drove the bonds from 10 other starts, and found 13 paths, repeats included. The choices were of these sorts: end on; side on. 5 of the lowest paths were then tried in DFT. The record gives one that runs downhill from the gas if there is one, and otherwise the lowest, preferring those without side reactions. Each saddle has a negative curvature in DFT, and was followed down on both sides. A lower path, or another reaction altogether, may exist. Any barrier between the gas and the path's start wasn't searched for in DFT. Beside those counts, a second search from 36 new starts, with another learned potential, offered DFT no further path. Paths that begin after some other reaction were refused.", "clusters": "A value “on a cluster” is the slab's in HSE06-D3(BJ), plus the named method's less HSE06-D3(BJ)'s on H12Br2Ge5, which is cut from each structure around the reacting atoms, with H on its 11 cut bonds. A gas is its own cluster. Those runs are PySCF's, all-electron and scalar-relativistic (X2C), with density fitting and no counterpoise correction. The functionals are in x2c-TZVPPall with added diffuse functions, and the VV10 and rVV10 terms are evaluated on densities that were converged without them. Whatever the cluster leaves out, such as most of a molecule's binding by dispersion, stays the hybrid's. In six steps of deposition, ωB97M-V's values on a cluster lay a mean 0.07 eV (6%) from its values on the whole slab in our DFT code, mostly binding more, and 0.19 eV (25%) for one adsorption.", "zero_point_terms": "They are harmonic, from the vibrations of 8 atoms at and around the reacting bonds, with all the others held. DFT's are from central differences of 0.03 Å, which soften the turning of an X–H, so that a free H₂'s or HF's reads up to about 200i cm⁻¹. "}, "known_errors": ["Where 17 saddles from the same search were set against experiments, mostly for small molecules on silicon and metals, r²SCAN+rVV10's energy from the gas was off by 0.38 eV on average (70% of their mean size), and too low in 16. Against seven measured activation energies of eliminations from silanes, halodisilanes and germanes in the gas, r²SCAN+rVV10 with zero-point terms was off by 0.18 eV on average (8%), and missed our mark on the changes between like reactions (0.28 eV off, or about 100% of their mean size). On those molecules ωB97M-V (7%) and CCSD(T) (5%) met our marks. The highest step of one atom's removal didn't predict the measured activation energies of eight whole etches of Si and SiO₂, and missed our mark. Three of those, all by halogens or their atoms, had a stage for which no path to a stable product was found, and the other five were off by 0.8 eV on average (about 80%). These checks, and any counts of repeated searches, are from calculations in our DFT code, another code. The quickest 26 of 28 steps that were searched afresh in both codes had the same sort of outcome, though in one a search found only a part of the path. Their r²SCAN+rVV10 barriers and other energies differed by a mean 0.018 eV (under 2%), and by at most 0.05 eV but for two reaction energies (0.13 and 0.28 eV), whose searches probably found different products. The other 2 weren't compared.", "In a random 44 steps with a whole barrier, a harder search from another seed moved that by a mean 0.04 eV (3%), and lowered no highest saddle by over 0.05 eV, but in two it found only a barrier 0.3 or 0.5 eV (5 or 48%) higher. Of eight with a partial or stray path, it lowered one by 1.05 eV (75% of those barriers' mean). Of 11 with no barrier, it gave a saddle in one. ", "Energies are electronic ones, extrapolated to no smearing, with no zero-point, thermal or entropy terms and no spin–orbit coupling. They hold for this slab and coverage, and the slab's size wasn't varied for this case.", "Only this bond was searched, so the etchant may react more easily at another. "], "doubts": ["Some of these results are doubtful; see the notes after them."], "reacting_bonds": {"mechanism_searched": "A search for the cleavage of just this bond found no path from the whole etchant and surface. So this one asked only for one Br–Br bond's parting beside it, and the equation tells what followed.", "how_the_search_began": "end on", "bonds_to_break": ["Br81–Br82"], "pairs_that_the_search_drew_together": ["Ge42–Br81"]}, "outcome": "One saddle was found on the path. The path's end is barely a minimum, and would hardly last.", "values": [{"quantity": "barrier"}, {"quantity": "saddle's energy from the gas"}, {"quantity": "reverse barrier"}, {"quantity": "adsorption energy", "definition": "The energy of the path's start less that of the reactants apart. It's negative where the gas binds, before it reacts. Only places near the reacting sites were searched.", "eV": {"r²SCAN+rVV10": -0.4, "HSE06-D3(BJ)": -0.45, "rev-vdW-DF2": -0.48, "RPBE": 0.01, "ωB97M-V on a cluster": -0.42}, "agreement": "The slab's 3 methods with dispersion agree on the sign, and span 0.08 eV, or 20% of r²SCAN+rVV10's value.", "zero_point_term_to_add_eV": {"r²SCAN+rVV10": 0.01}}, {"quantity": "reaction energy", "definition": "The energy of the path's end less that of the reactants apart. It's negative where the step releases energy. The product is the minimum in which this path ends, and may not be the lowest.", "eV": {"r²SCAN+rVV10": -0.01, "HSE06-D3(BJ)": 0.2, "rev-vdW-DF2": -0.26, "RPBE": 0.84, "ωB97M-V on a cluster": null}, "agreement": "The slab's 3 methods with dispersion disagree on the sign, and span 0.46 eV.", "zero_point_term_to_add_eV": {"r²SCAN+rVV10": 0.0}}], "notes": ["ωB97M-V on a cluster gave no energy for the saddle and the path's end. A closed shell or a doublet on the cluster can't stand for the slab's spin.", "HSE06-D3(BJ)'s values, and any that build on them, are less sure for the saddle and the path's end, where r²SCAN+rVV10's gap is under 0.3 eV, since exact exchange on so few k-points can open a false gap."], "states": {"about": "All of these are r²SCAN+rVV10's, unless a key names another method. An atom's number is its place in the cell, and a bonded neighbour is any atom within about 1.3 times the sum of the covalent radii, which at a saddle can be a mere contact. Energies count from the surface before the step, with any arriving gas far away. An imaginary wavenumber is from DFT's curvature along a direction that the optimiser's model gave, so its size is roughly a lower limit. Stiff vibrations are the harmonic ones above 1300 cm⁻¹, of the atoms around the reacting bonds alone. An atom's moment is that within its Voronoi cell. A slab's gap and edges are those of the whole thin slab at its k-points, surface states and underside included, so they aren't the material's own. Those points omit Γ, so they can overstate even the slab's gap, and serve only to compare states. Where a molecule has no bound empty level, its LUMO is a state of its box. The dipole is the whole cell's, and is positive where its positive end is on top. Bader's charges are left out where their basins were doubtful, and on a slab with covalent bonds between like atoms, where their signs can mislead. Hirshfeld's are on another scale, and are usually several times smaller. ", "in_order": [{"state": "the surface before the step", "is": "a minimum", "stiff_vibrations_per_cm": [2088], "bonded_neighbours_Å": {"Ge42": "Ge50 2.45, Ge37 2.45, Ge49 2.45, Ge34 2.48"}, "hirshfeld_charges_e": {"Ge42": -0.01}, "gap_eV": {"r²SCAN+rVV10": 1.39, "HSE06-D3(BJ)": 1.76}, "band_edges_from_the_vacuum_eV": {"r²SCAN+rVV10": {"highest_filled": -5.21, "lowest_empty": -3.82}, "HSE06-D3(BJ)": {"highest_filled": -5.41, "lowest_empty": -3.66}}, "dipole_e_Å": -0.23}, {"state": "the arriving gas", "is": "a molecule of Br₂", "lengths_Å": {"Br81–Br82": 2.29}, "bonded_neighbours_Å": {"Br81": "Br82 2.29", "Br82": "Br81 2.29"}, "hirshfeld_charges_e": {"Br81": 0.0, "Br82": 0.0}, "homo_lumo_gap_eV": {"r²SCAN+rVV10": 2.64, "HSE06-D3(BJ)": 3.7}}, {"state": "the path's start", "is": "a minimum", "energy_eV": -0.4, "lengths_Å": {"Br81–Br82": 2.35, "Ge42–Br81": 4.33}, "stiff_vibrations_per_cm": [2136], "bonded_neighbours_Å": {"Ge42": "Ge50 2.45, Ge49 2.45, Ge37 2.47, Ge34 2.48", "Br81": "Br82 2.35", "Br82": "Br81 2.35"}, "hirshfeld_charges_e": {"Ge42": -0.01, "Br81": 0.0, "Br82": -0.05}, "gap_eV": {"r²SCAN+rVV10": 1.24, "HSE06-D3(BJ)": 1.72}, "dipole_e_Å": -0.4}, {"state": "the saddle", "is": "a saddle", "energy_eV": 0.02, "lengths_Å": {"Br81–Br82": 2.74, "Ge42–Br81": 3.59}, "stiff_vibrations_per_cm": [2167], "bonded_neighbours_Å": {"Ge42": "Ge50 2.46, Ge49 2.46, Ge37 2.47, Ge34 2.49", "Br81": "Br82 2.74", "Br82": "Br81 2.74"}, "hirshfeld_charges_e": {"Ge42": 0.01, "Br81": -0.1, "Br82": -0.11}, "moments_muB": {"cell": 0.0, "Br81": 0.38, "Br82": 0.35}, "gap_eV": {"r²SCAN+rVV10": 0.0, "HSE06-D3(BJ)": 0.0}, "dipole_e_Å": -0.74}, {"state": "the path's end", "is": "a minimum", "energy_eV": -0.01, "lengths_Å": {"Br81–Br82": 2.88, "Ge42–Br81": 3.41}, "stiff_vibrations_per_cm": [2164], "bonded_neighbours_Å": {"Ge42": "Ge50 2.46, Ge49 2.46, Ge37 2.48, Ge34 2.49", "Br81": "none", "Br82": "none"}, "hirshfeld_charges_e": {"Ge42": 0.01, "Br81": -0.12, "Br82": -0.13}, "moments_muB": {"cell": 0.0, "Br81": 0.45, "Br82": 0.43}, "gap_eV": {"r²SCAN+rVV10": 0.0, "HSE06-D3(BJ)": 0.01}, "dipole_e_Å": -0.78}]}, "structures": {"about": "Positions in Å of the reacting groups and the atoms that hold them, with the vacuum along +z. The minima and saddles are r²SCAN+rVV10's. The slab is periodic in its plane, so two bonded atoms may be printed a cell apart.", "the path's start": "Ge34 5.65 8.50 12.74; Ge37 8.48 5.66 12.49; Ge42 7.17 7.04 14.06; Ge49 6.18 5.11 15.19; Ge50 9.07 7.96 15.31; Br81 6.22 8.27 18.11; Br82 7.20 10.31 18.75", "the saddle": "Ge34 5.67 8.51 12.80; Ge37 8.46 5.66 12.49; Ge42 7.19 7.03 14.10; Ge49 6.19 5.10 15.24; Ge50 9.13 7.86 15.36; Br81 6.17 9.02 16.91; Br82 8.11 10.96 16.84", "the path's end": "Ge34 5.67 8.52 12.80; Ge37 8.46 5.67 12.49; Ge42 7.19 7.04 14.13; Ge49 6.19 5.08 15.25; Ge50 9.13 7.86 15.38; Br81 6.11 8.96 16.72; Br82 8.16 11.00 16.74"}, "notes_on_the_results": {"doubts": ["In the path's end the gas has no covalent bond to the surface, but has taken 0.7 of an electron from it by Bader's charges, and the gap is only 0.00 eV. Semilocal DFT favours such a transfer, so that state is probably too low.", "In the saddle and the path's end the slab has no gap over its k-points, as where a carrier spreads through it, so its total moment is only the one that was imposed. "]}, "run_times": ["search for the step's paths with the learned potential PET-MAD and D3(BJ), 2 runs (82 atoms): 1,133 to 4,280 s each on 16 vCPUs (AMD EPYC, Intel Xeon).", "starts for a second search with the learned potential PET-MAD and D3(BJ), 2 runs (82 atoms): 194 to 476 s each on 8 vCPUs (AMD EPYC).", "searches for saddles and their ends with a learned potential, and not DFT, 2 runs (82 atoms): 89 to 170 s each on one shared H100.", "search for the lowest product with the learned potential PET-MAD and D3(BJ) (82 atoms): 225 s on 16 vCPUs (Intel Xeon).", "single points of a molecule or a capped cluster in HSE06-D3(BJ), ωB97M-V, r²SCAN+rVV10, in a triple-zeta basis, in PySCF, 2 runs (2 to 17 atoms): 13 to 104 s each on 8 vCPUs (AMD EPYC, Intel Xeon).", "single points of a molecule or a capped cluster in HSE06-D3(BJ), ωB97M-V, r²SCAN+rVV10, in a triple-zeta basis, in PySCF (19 atoms): 190 s on 16 vCPUs (AMD EPYC).", "search for open lines to the bond with the learned potential PET-MAD and D3(BJ) (82 atoms): 464 s on 16 vCPUs (AMD EPYC).", "search for an intact product with the learned potential PET-MAD and D3(BJ) (82 atoms): 376 s on 16 vCPUs (AMD EPYC)."]}